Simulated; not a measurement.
{"formula": "Nb4SnSiC2", "space_group": "P-6m2", "property": "optical response and colour of a metal", "method": {"name": "r²SCAN", "program": "dft", "known_error": "In our tests on 21 metals, its reflectance near 633 nm missed the measured one by 4 percentage points in the median, but by 19 to 28 in copper, TiN and AuAl₂, and in an earlier test by 38 in VN."}, "notes": ["The spectrum is that of independent particles, without local fields or spin–orbit coupling. The free electrons' damping isn't calculated, but taken as 0.1 eV. The transitions between bands are smeared by 0.1 eV, and their lifetimes, which would smooth peaks and dips, are left out.", "A reflectance is a flat surface's at normal incidence, and the colour is that of its mirror reflection in daylight. They and ε are means over polarisations. The film is free-standing and has that mean ε, and the sunlight is AM1.5G. The sphere is far smaller than the wavelength, and a value for a range is a mean over photon energy. The dip is the lowest clear local minimum from 390 to 750 nm, and its place is only rough.", "The lowest plasmon is taken as the first energy at which ε₁ rises through zero with an ε₂ under 2, or under 5 if that zero is sharp. The strongest peak of energy loss can lie far higher. Over 8 eV ε₁ often grazes zero, so the plasmon can be many eV wide, and another zero could have counted. Its energy hasn't been tested against measurement.", "The remaining notes are on the crystal's structure and ground state.", "r²SCAN puts grey tin, the reference for Sn, about 0.1 eV per atom too far below white tin, the metal (against the real difference in Mehl et al., arXiv:2010.07168). So a metal's formation energy can be about 0.1 eV too high for each Sn atom, as our fit to measured intermetallics also finds, with a wide scatter. That changes its energy above the hull only where elemental Sn is a competing phase."], "structure": {"cell": {"a": 3.245, "c": 13.069}, "sites": [["Nb", "2g", 0, 0, 0.3564], ["Nb", "2h", "1/3", "2/3", 0.1771], ["Sn", "1a", 0, 0, 0], ["Si", "1d", "1/3", "2/3", 0.5], ["C", "2i", "2/3", "1/3", 0.2648]], "relaxed_in": "r²SCAN", "starting_structure": "a calculated one from the Open Quantum Materials Database"}, "values": {"unscreened_plasma_energy_of_free_electrons_eV": 4.31, "least_unscreened_plasma_energy_over_polarisations_eV": 2.84, "polarisation_of_plasmon_and_onset": "across c", "lowest_plasmon_eV": 20.37, "interband_onset_eV": null, "reflectance_percent": {"450 nm": 47, "550 nm": 53, "633 nm": 54, "650 nm": 53}, "permittivity_at_633_nm": {"ε1": 3.2, "ε2": 23}, "dip_in_reflectance": {"wavelength_nm": 460, "reflectance_percent": 46}, "interband_ε2": {"0.5 eV": 38, "0.75 eV": 52, "1 eV": 51, "1.25 eV": 26, "1.5 eV": 23, "2 eV": 23, "3 eV": 17, "5 eV": 13}, "colour_CIELAB": {"L*": 77, "a*": 1, "b*": 5, "C*": 5}, "sunlight_absorbed_by_an_opaque_piece_percent": 42, "daylight_through_a_10_nm_film_percent": 23, "width_of_hyperbolic_range_eV": 0.0, "absorption_of_a_small_sphere_in_water_um2_per_um3": {"400 to 700 nm": 13, "700 to 1350 nm": 5.3}, "mean_interband_ε2_from_800_to_2500_nm": 40}, "ground_state": {"method": "r²SCAN", "program": "dft", "energy_above_hull_meV_per_atom": 85, "magnetic_order": "none"}, "notes_on_the_results": {"notes": ["The free electrons' plasma energy is 4.31 eV (4.9 across c and 2.8 along c). The plasmon is given for light polarised across c, where the crystal conducts best. That polarisation's ε₁ first rises through zero at 0.85 eV, but with an ε₂ of 39 that is too damped to count as a plasmon. The lowest zero that is sharp, or has little loss, is the plasmon at 20.37 eV.", "Up to 8 eV, the mean ε₂ of the transitions between bands has a local peak of 53 at 0.8 eV. For light polarised across c, the ε₂ of the transitions between bands is already over 1 at 0.3 eV, the lowest energy that is looked at, so no onset is given. A clear window, in which it stays under 1 just above the plasmon, is looked for only where the plasmon lies under 5 eV.", "At 633 nm, by axis, ε is 5.9 + 20i across c and −2.3 + 29i along c. Depending on the polarisation, it reflects 50% across c and 61% along c, a contrast of 11 points.", "The absorption of a small sphere of it in water has no strong, clear peak between 0.5 and 5 eV, but rises to 39 μm² per μm³ by 5 eV. The sphere's plasmon needs ε₁ near −3.5 and a small ε₂.", "From 5.43 eV to 6.28 eV, ε₁ is negative for one polarisation and positive for another, and that is the widest of several such stretches. But to count as hyperbolic it has to be larger in size than ε₂ in both, and no such range is 0.05 eV wide. Within that stretch it comes nearest at 6.00 eV, where ε is −2.9 + 9.0i across c and 2.9 + 12i along c."]}, "run_times": {"this_property": ["r²SCAN single point with independent-particle optics (8 atoms, 676 k-points, 97 bands, k·p interpolation between the k-points): 2.2 min on 4 vCPUs (Intel Xeon)."]}}